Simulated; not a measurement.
{"property": "hyperfine couplings of a paramagnetic defect, as ESR and ENDOR would see them", "host": "α-quartz SiO₂", "formula": "SiO2", "defect": "Ga on a site of Si next to P on a site of Si", "symbol": "Ga_Si–P_Si", "charge": 1, "spin_S": "1/2", "method": "Every coupling is calculated by DFT, and not measured, in the plane-wave PAW program VASP 6.6.1 (a patched build), with the tensors as in Szász, Hornos, Marsman and Gali (Phys. Rev. B 88, 075202). Each is under its method's name: the screened hybrid HSE06; DD-PBE0, an unscreened hybrid with a share of 1/ε∞ = 0.417 of exact exchange (with ε∞ from r²SCAN in our DFT code); the meta-GGA r²SCAN; or the GGA PBEsol. With less exact exchange a trapped carrier tends to spread further. The cell has 144 sites, on r²SCAN's lattice from our DFT code, with the Γ point alone, a cutoff of 405 eV and the PAW files Ga_d_GW, O, P_GW and Si_GW. The starting structure and the spin came from an earlier search over sites, shapes and spins, in r²SCAN and HSE06 in our DFT code. HSE06 relaxed it at that spin, aiming at forces under 0.05 eV/Å. Each method was then made self-consistent at that one structure and spin, from HSE06's orbitals. The contact term includes VASP's perturbative term for the core's polarisation at O, which VASP finds with a GGA's potential in every method. It leaves out the frozen core's polarisation at Ga, P and Si. The calculation is scalar-relativistic, with no spin–orbit coupling, and so has no g shift and no orbital term. It has no vibrations either. Nuclear spins, moments and abundances are from EasySpin's table, after Stone (IAEA INDC(NDS)-0658 and 0650).", "lab_check": "For nuclei other than transition-metal guests' own, the method passed its check against 73 measured couplings of 45 centres: HSE06's median error in a coupling's size was 7%, with 65 within 30%. DD-PBE0's was 7%, r²SCAN's 10% and PBEsol's 19%. HSE06's median error in 16 measured quadrupole couplings' sizes was 8%, and 58 of 71 centres had the point group of their source's model. Signs weren't checked, and many of the measured values were read from abstracts or from others' tables. Another 8 measured centres have no finished calculation.", "known_error": "In tests in HSE06 on a few centres, the largest coupling of the atom with the most spin changed by up to 7% in a cell twice as large (5 centres, in SiC, AlN, Si₃N₄ and HfO₂), by up to 3% with a higher cutoff and finer grids (9 centres), and by under 1% when relaxed further (10). In the first two of those tests, weaker couplings changed by up to 11% and 6%. All of those were at the Γ point. For five more centres in smaller cells of InGaZnO₄, In₂O₃ and ZnO, three of them at a mean-value point, the higher cutoff and finer grids changed none by over 4%. In narrower gaps the spin reaches further, and the errors are larger: for Se⁺ in Si, in PBEsol, 512 sites on a mesh changed the nearest Si's coupling by about 20%, and a weaker one by over a factor of two. Each PAW file was tested on a few small radicals or free ions, against all-electron X2C in PySCF in the same functional, with the coupling's operator by our own code. Each isotope below has VASP's error in a for the worst test with s-like spin, and for the worst with pure p or d spin, whose a comes from polarisation alone, where there was such a test. Those errors are percentages of the all-electron HSE06 value, and a positive one lies on the side away from zero. With p or d spin, much of r²SCAN's and PBEsol's difference from HSE06 in a is this error in the core's treatment, so b and the atoms' spins compare the functionals more fairly. The field gradients weren't tested in that way. Quadrupole couplings of B, Zn, Ga, Ge and In may be somewhat off. Searching 61 defects again, with three times the random moves, found a lower state at 7 of their 183 stable charges (4%).", "definitions": "Couplings are for H = S·A·I, with the state's whole spin S, and include the sign of the isotope's magnetic moment. The isotropic part a is the contact term. The axial part b is half of the dipolar principal value of largest size, so an axial tensor has a + 2b along its axis and a − b across it. At g = 2, 28.0 MHz splits a line by 1 mT. Vzz is the electric field gradient's principal value of largest size, and η is |Vxx − Vyy|/|Vzz|. In the methods other than HSE06, b and Vzz are from the principal values whose axes lie nearest to HSE06's. An atom's spin is the net spin, in electrons, of all the space that is nearer to it than to any other atom, so a vacancy's is shared among its neighbours. The parts by angular momentum are those within its PAW sphere, which misses much of a diffuse orbital and can take in some of a neighbour's. Places are in Å from the defect's middle. They and the axes are in the Cartesian frame of the primitive cell below. A small v is a vacancy.", "notes": ["DD-PBE0 gathers the spin more tightly, and has a force of 0.9 eV/Å at this structure. In a host that screens so weakly HSE06 can still spread a hole too far."], "structure_in_HSE06": {"in_words": "One Ga lies on a 4-fold site of Si, with 4 O at 1.75 to 1.92 Å. One P lies on a 4-fold site of Si, with 4 O at 1.50 to 1.54 Å. Those two atoms are 3.10 Å apart.", "atoms_as_element_x_y_z_spin": ["Ga -0.73 0.96 -0.97 -0.01", "P 0.73 -0.96 0.97 0.00", "O 0.26 0.38 0.46 0.00", "O 2.13 -0.78 1.57 0.00", "O 0.79 -2.00 -0.16 0.00", "O -0.22 -1.49 2.06 0.00", "O 0.30 1.76 -2.14 0.06", "O -1.88 -0.25 -1.50 0.00", "O -1.79 2.36 -0.18 0.82"]}, "spin_on_all_atoms_by_element": {"HSE06": {"Ga": -0.01, "O": 1.02, "P": 0.0, "Si": -0.01}, "DD-PBE0": {"Ga": -0.01, "O": 1.02, "P": 0.0, "Si": -0.01}, "r²SCAN": {"Ga": -0.01, "O": 1.03, "P": 0.0, "Si": -0.02}, "PBEsol": {"Ga": -0.01, "O": 1.02, "P": 0.0, "Si": -0.01}}, "isotopes": {"⁶⁹Ga": {"I": "3/2", "γ/2π_MHz/T": 10.248, "Q_barn": 0.171, "natural_abundance_percent": 60.108, "tests_on_radicals": {"with s-like spin": {"all_electron_a_in_HSE06_MHz": 1783, "VASP's_error_percent": {"HSE06": -1, "r²SCAN": -3, "PBEsol": 0}}, "with pure p spin": {"all_electron_a_in_HSE06_MHz": -310, "VASP's_error_percent": {"HSE06": 22, "r²SCAN": 31, "PBEsol": 5}}, "VASP's_error_in_b_in_HSE06_percent": -2}}, "³¹P": {"I": "1/2", "γ/2π_MHz/T": 17.251, "natural_abundance_percent": 100.0, "tests_on_radicals": {"with s-like spin": {"all_electron_a_in_HSE06_MHz": 1159, "VASP's_error_percent": {"HSE06": 2, "r²SCAN": -4, "PBEsol": 3}}, "with pure p spin": {"all_electron_a_in_HSE06_MHz": 131, "VASP's_error_percent": {"HSE06": 14, "r²SCAN": -21, "PBEsol": 31}}, "VASP's_error_in_b_in_HSE06_percent": -1}}, "¹⁷O": {"I": "5/2", "γ/2π_MHz/T": -5.774, "Q_barn": -0.0256, "natural_abundance_percent": 0.038, "tests_on_radicals": {"with s-like spin": {"all_electron_a_in_HSE06_MHz": -275, "VASP's_error_percent": {"HSE06": 3, "r²SCAN": 15, "PBEsol": 6}}, "with pure p spin": {"all_electron_a_in_HSE06_MHz": -58.8, "VASP's_error_percent": {"HSE06": 5, "r²SCAN": 69, "PBEsol": 19}}, "VASP's_error_in_b_in_HSE06_percent": 2}}, "²⁹Si": {"I": "1/2", "γ/2π_MHz/T": -8.465, "natural_abundance_percent": 4.6832, "tests_on_radicals": {"with s-like spin": {"all_electron_a_in_HSE06_MHz": -416, "VASP's_error_percent": {"HSE06": 1, "r²SCAN": -5, "PBEsol": 2}}, "with pure p spin": {"all_electron_a_in_HSE06_MHz": -145, "VASP's_error_percent": {"HSE06": 3, "r²SCAN": -15, "PBEsol": 8}}, "VASP's_error_in_b_in_HSE06_percent": -1}}}, "about_the_shells": "No symmetry was imposed on the runs. The approximate point group has those of the crystal's operations that keep the nearby atoms within 0.07 Å (0.2 Å in a flexible network, if its bonds match), and the main spins and their couplings within 15%, in HSE06 or on a mesh if one was run. Spins and tensors are averaged over it, since the supercell and its k-point often have less symmetry than the defect. Where they split like nuclei by more than that, the group found is too low. A shell is the nuclei of one element that lie about as far from the defect's middle and whose principal values match within about 5% of the largest, by symmetry or by chance. Its values are their mean, and its place, neighbours and axis are those of one of them. Only the defect's own atoms, those with the most spin and the most strongly coupled are given, and none that lies nearly as close to the defect's image in the next cell. The values are for one frozen structure, whose spin can be gathered on fewer atoms than ESR finds. A real centre that hops or tunnels between like distortions shows their average, and one on another of the host's sites may differ.", "approximate_point_group": "C1", "shells": [{"nucleus": "⁶⁹Ga", "count": 1, "role": "the defect's own", "place_Å": "-0.73 0.96 -0.97", "from_the_nearest_atom_with_the_most_spin_Å": 1.92, "neighbours": "4 O at 1.75 to 1.92 Å", "spin_on_each_atom": {"HSE06": -0.008, "DD-PBE0": -0.007, "r²SCAN": -0.009, "PBEsol": -0.005}, "spin_in_its_sphere_in_HSE06": {"s": -0.005, "p": -0.01, "d": 0.003}, "isotropic_a_MHz": {"HSE06": -82.2, "DD-PBE0": -71.3, "r²SCAN": -91.0, "PBEsol": -70.6}, "axial_b_MHz": {"HSE06": 1.45, "DD-PBE0": 0.96, "r²SCAN": 2.04, "PBEsol": 2.17}, "principal_values_in_HSE06_MHz": [-85.0, -82.3, -79.3], "quadrupole_coupling_eQVzz/h_MHz": {"HSE06": -46.1, "DD-PBE0": -48.9, "r²SCAN": -41.6, "PBEsol": -38.5}, "η_in_HSE06": 0.93}, {"nucleus": "³¹P", "count": 1, "role": "the defect's own", "place_Å": "0.73 -0.96 0.97", "from_the_nearest_atom_with_the_most_spin_Å": 4.32, "neighbours": "4 O at 1.50 to 1.54 Å", "spin_on_each_atom": {"HSE06": 0.0, "DD-PBE0": 0.0, "r²SCAN": 0.0, "PBEsol": 0.0}, "isotropic_a_MHz": {"HSE06": -1.64, "DD-PBE0": -1.52, "r²SCAN": -1.96, "PBEsol": -1.6}, "axial_b_MHz": {"HSE06": 0.27, "DD-PBE0": 0.3, "r²SCAN": 0.21, "PBEsol": 0.18}, "principal_values_in_HSE06_MHz": [-1.94, -1.89, -1.1], "axis_of_b_in_HSE06": "-0.67 0.70 -0.24"}, {"nucleus": "¹⁷O", "count": 1, "role": "the one with the most spin in HSE06", "place_Å": "-1.79 2.36 -0.18", "neighbours": "1 Si at 1.69 Å and 1 Ga at 1.92 Å", "spin_on_each_atom": {"HSE06": 0.819, "DD-PBE0": 0.912, "r²SCAN": 0.665, "PBEsol": 0.502}, "spin_in_its_sphere_in_HSE06": {"s": 0.012, "p": 0.656}, "isotropic_a_MHz": {"HSE06": -50.0, "DD-PBE0": -66.8, "r²SCAN": -79.5, "PBEsol": -18.4}, "core's_part_of_a_in_HSE06_MHz": 104, "axial_b_MHz": {"HSE06": -124, "DD-PBE0": -136, "r²SCAN": -102, "PBEsol": -74.4}, "principal_values_in_HSE06_MHz": [-298, 74.5, 73.3], "axis_of_b_in_HSE06": "-0.52 -0.56 0.64", "quadrupole_coupling_eQVzz/h_MHz": {"HSE06": -13.0, "DD-PBE0": -14.7, "r²SCAN": -9.85, "PBEsol": -6.07}, "η_in_HSE06": 0.66}, {"nucleus": "¹⁷O", "count": 1, "place_Å": "-2.73 2.96 2.07", "from_the_nearest_atom_with_the_most_spin_Å": 2.51, "neighbours": "2 Si at 1.60 to 1.64 Å", "spin_on_each_atom": {"HSE06": 0.079, "DD-PBE0": 0.047, "r²SCAN": 0.101, "PBEsol": 0.101}, "spin_in_its_sphere_in_HSE06": {"s": 0.003, "p": 0.072}, "isotropic_a_MHz": {"HSE06": -15.4, "DD-PBE0": -15.7, "r²SCAN": -18.7, "PBEsol": -8.75}, "core's_part_of_a_in_HSE06_MHz": 11.8, "axial_b_MHz": {"HSE06": -14.5, "DD-PBE0": -9.27, "r²SCAN": -17.8, "PBEsol": -16.6}, "principal_values_in_HSE06_MHz": [-44.4, -0.99, -0.79], "axis_of_b_in_HSE06": "0.02 0.67 0.74", "quadrupole_coupling_eQVzz/h_MHz": {"HSE06": -4.84, "DD-PBE0": -5.23, "r²SCAN": -4.32, "PBEsol": -4.23}, "η_in_HSE06": 0.37}, {"nucleus": "²⁹Si", "count": 1, "place_Å": "-1.71 3.57 1.00", "from_the_nearest_atom_with_the_most_spin_Å": 1.69, "neighbours": "4 O at 1.59 to 1.69 Å", "spin_on_each_atom": {"HSE06": -0.013, "DD-PBE0": -0.011, "r²SCAN": -0.015, "PBEsol": -0.009}, "spin_in_its_sphere_in_HSE06": {"s": -0.004, "p": -0.01, "d": -0.004}, "isotropic_a_MHz": {"HSE06": 29.2, "DD-PBE0": 30.2, "r²SCAN": 28.7, "PBEsol": 22.6}, "axial_b_MHz": {"HSE06": -0.64, "DD-PBE0": -0.68, "r²SCAN": -0.39, "PBEsol": -0.37}, "principal_values_in_HSE06_MHz": [30.4, 29.3, 27.9]}, {"nucleus": "¹⁷O", "count": 1, "place_Å": "0.30 1.76 -2.14", "from_the_nearest_atom_with_the_most_spin_Å": 2.92, "neighbours": "1 Si at 1.60 Å and 1 Ga at 1.75 Å", "spin_on_each_atom": {"HSE06": 0.062, "DD-PBE0": 0.028, "r²SCAN": 0.113, "PBEsol": 0.12}, "spin_in_its_sphere_in_HSE06": {"s": 0.001, "p": 0.056}, "isotropic_a_MHz": {"HSE06": -1.27, "DD-PBE0": -1.8, "r²SCAN": -8.93, "PBEsol": -2.13}, "core's_part_of_a_in_HSE06_MHz": 9.22, "axial_b_MHz": {"HSE06": -11.1, "DD-PBE0": -5.62, "r²SCAN": -18.7, "PBEsol": -18.7}, "principal_values_in_HSE06_MHz": [-23.5, 9.98, 9.73], "axis_of_b_in_HSE06": "0.70 -0.43 -0.56", "quadrupole_coupling_eQVzz/h_MHz": {"HSE06": -5.71, "DD-PBE0": -5.91, "r²SCAN": -5.14, "PBEsol": -5.15}, "η_in_HSE06": 0.59}, {"nucleus": "¹⁷O", "count": 1, "place_Å": "-2.17 4.88 0.24", "from_the_nearest_atom_with_the_most_spin_Å": 2.59, "neighbours": "2 Si at 1.59 to 1.64 Å", "spin_on_each_atom": {"HSE06": 0.035, "DD-PBE0": 0.023, "r²SCAN": 0.045, "PBEsol": 0.048}, "spin_in_its_sphere_in_HSE06": {"s": 0.001, "p": 0.033}, "isotropic_a_MHz": {"HSE06": -1.34, "DD-PBE0": -1.84, "r²SCAN": -3.52, "PBEsol": -0.52}, "core's_part_of_a_in_HSE06_MHz": 5.5, "axial_b_MHz": {"HSE06": -6.88, "DD-PBE0": -5.01, "r²SCAN": -8.25, "PBEsol": -8.06}, "principal_values_in_HSE06_MHz": [-15.1, 5.68, 5.39], "axis_of_b_in_HSE06": "-0.42 0.65 0.63", "quadrupole_coupling_eQVzz/h_MHz": {"HSE06": -5.13, "DD-PBE0": -5.32, "r²SCAN": -4.83, "PBEsol": -4.83}, "η_in_HSE06": 0.24}, {"nucleus": "²⁹Si", "count": 1, "place_Å": "-4.22 3.16 2.72", "from_the_nearest_atom_with_the_most_spin_Å": 3.87, "neighbours": "4 O at 1.60 to 1.64 Å", "spin_on_each_atom": {"HSE06": 0.0, "DD-PBE0": 0.0, "r²SCAN": -0.001, "PBEsol": -0.001}, "spin_in_its_sphere_in_HSE06": {"d": 0.001}, "isotropic_a_MHz": {"HSE06": 3.69, "DD-PBE0": 1.56, "r²SCAN": 6.2, "PBEsol": 5.4}, "axial_b_MHz": {"HSE06": -0.52, "DD-PBE0": -0.45, "r²SCAN": -0.47, "PBEsol": -0.42}, "principal_values_in_HSE06_MHz": [4.26, 4.17, 2.66], "axis_of_b_in_HSE06": "0.87 -0.06 -0.48"}], "agreement_between_methods": {"about": "Each is against HSE06. The overlap is 1 − Σ|s − s′|/Σ(|s| + |s′|) over all atoms, and is 1 where their spins are the same. The counts and the mean are over the shells above that have a principal value of 5 MHz or more in HSE06, and the mean is of the changes' sizes, in the principal value whose axis lies nearest to that of HSE06's largest.", "DD-PBE0": {"overlap_of_the_atoms'_spins": 0.91, "shells_with_the_same_sign_of_a": "6 of 6", "same_strongest_shell": true, "mean_change_in_the_largest_principal_value_percent": 20}, "r²SCAN": {"overlap_of_the_atoms'_spins": 0.85, "shells_with_the_same_sign_of_a": "6 of 6", "same_strongest_shell": true, "mean_change_in_the_largest_principal_value_percent": 28}, "PBEsol": {"overlap_of_the_atoms'_spins": 0.69, "shells_with_the_same_sign_of_a": "6 of 6", "same_strongest_shell": true, "mean_change_in_the_largest_principal_value_percent": 27}}, "host_crystal": {"space_group": "P3_221", "primitive_cell_Å": ["4.9192 0.0000 0.0000", "-2.4596 4.2602 0.0000", "0.0000 0.0000 5.4160"], "supercell_matrix": [[-2, 1, 0], [-2, -3, 0], [2, 1, 2]], "nearest_image_Å": 13}, "run_times": ["a rough start in PBEsol or PBEsol+U, an HSE06 relaxation, and the couplings in HSE06 and then in the three other methods, in VASP (144 atoms): 7,641 s on 16 vCPUs (Intel Xeon)."]}